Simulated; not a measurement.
{"formula": "ScZrV2Sb2", "space_group": "I4mm", "property": "Bader charges", "method": {"name": "r²SCAN, with Bader's analysis of the density", "program": "our DFT code", "known_error": "In our tests on over 100 crystals, our DFT code's and VASP's mean charges of an element differed by 0.01 e in the median, and by about 0.3 e at most, in perchlorates, where our DFT code's match a calculation with all the electrons."}, "notes": ["A Bader charge is not an oxidation state: in a salt it's usually smaller, and in an alloy it also counts how the atoms share the space.", "Our own script averages the atoms' charges, and gives any maximum of the density on a bond between two like atoms of a non-metal or metalloid to those atoms.", "Electrons between the atoms, as in an electride, count as an atom's unless the density has a maximum there.", "The values leave out spin–orbit coupling.", "The remaining notes are on the crystal's structure and ground state.", "r²SCAN's large moments on V made several metals' volumes over 5% too large in our tests."], "caution": "The crystal's structure or ground state is in some doubt; see the notes after the results.", "values": {"mean_charges_e": {"Sc": 1.45, "Zr": 1.23, "V": 0.45, "Sb": -1.79}, "mean_basin_volumes_Å3": {"Sc": 12.2, "Zr": 17.2, "V": 14.7, "Sb": 30.7}}, "structure": {"cell": {"a": 4.009, "c": 14.944}, "sites": [["Sc", "2a", 0, 0, 0], ["Zr", "2a", 0, 0, 0.3454], ["V", "4b", 0, 0.5, 0.1735], ["Sb", "2a", 0, 0, 0.5429], ["Sb", "2a", 0, 0, 0.8042]], "relaxed_in": "r²SCAN", "starting_structure": "a calculated one from the Open Quantum Materials Database"}, "ground_state": {"method": "r²SCAN", "program": "our DFT code", "energy_above_hull_meV_per_atom": 32, "magnetic_order": "antiferromagnetic"}, "notes_on_the_results": {"notes": ["The remaining notes are on the crystal's structure and ground state.", "Only some starts reach its moments, and DFT often gives such a metal moments that the real one lacks, so this one's may not be real."]}, "run_times": {"this_property": ["Our DFT code, r²SCAN single point with Bader charges (6 atoms, 784 k-points, spin-polarised): 49 s on 16 vCPUs (Intel Xeon)."]}}